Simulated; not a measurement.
{"formula": "C13H16N2O4", "space_group": "P-1", "property": "refractive index and optical absorption", "method": {"name": "r²SCAN+rVV10 by independent particles, moved to HSE06's gap, without excitons, local fields, phonons or spin–orbit coupling", "program": "dft", "known_error": "In our tests on three crystals of molecules or rare-gas atoms the refractive index was 6 to 9% too high, partly because their relaxed cells are denser than the measured ones."}, "notes": ["Local fields, which are strong in a molecule or a molecular ion, would lower the index most along its bonds, and can halve the birefringence, though they hardly changed a carbonate's.", "The onsets rest on HSE06's gap, which is too narrow in such crystals, and leave out excitons, which lower a real edge and so take back much of that error, or reverse it. In our two tests, that gap lay 0.3 and 0.4 eV above the measured edge of absorption.", "Coordinates of k are in the reciprocal axes of the conventional cell."], "caution": "The crystal's structure or ground state is in some doubt; see the notes after the results.", "values": {"refractive_index_at_long_wavelengths": 1.81, "electronic_permittivity": 3.29, "refractive_index_at_589_nm": 1.97, "refractive_index_at_589_nm_by_polarisation": {"at 28° from b": 1.55, "at 27° from c": 1.83, "at 36° from a": 2.42}, "birefringence_at_long_wavelengths": 0.583, "birefringence_at_589_nm": 0.869, "abbe_number": null, "onset_of_direct_absorption_at_1_per_μm_eV": 2.68, "onset_above_band_gap_eV": 0.0, "onset_of_direct_absorption_at_10_per_μm_eV": 2.69, "direct_absorption_at_589_nm_per_μm": 0, "efficiency_of_an_ideal_solar_cell_0.5_μm_thick_by_direct_absorption_percent": 9.2}, "structure": {"cell": {"a": 5.623, "b": 7.129, "c": 16.394, "alpha": 80.56, "beta": 91.27, "gamma": 74.48}, "sites": [["C", "2i", 0.0102, 0.3086, 0.4079], ["C", "2i", 0.027, 0.4213, 0.2653], ["C", "2i", 0.0425, 0.8908, 0.8909], ["C", "2i", 0.0932, 0.8895, 0.2686], ["C", "2i", 0.0909, 0.5385, 0.1125], ["C", "2i", 0.1421, 0.9799, 0.7487], ["C", "2i", 0.1677, 0.329, 0.9024], ["C", "2i", 0.1823, 0.1726, 0.4776], ["C", "2i", 0.1893, 0.9759, 0.1277], ["C", "2i", 0.1822, 0.4161, 0.1938], ["C", "2i", 0.207, 0.87, 0.828], ["C", "2i", 0.2617, 0.8656, 0.207], ["C", "2i", 0.3872, 0.6687, 0.3712], ["H", "2i", 0.055, 0.5396, 0.5805], ["H", "2i", 0.0982, 0.802, 0.9521], ["H", "2i", 0.0906, 0.168, 0.5356], ["H", "2i", 0.152, 0.7424, 0.6045], ["H", "2i", 0.2027, 0.2275, 0.8583], ["H", "2i", 0.1927, 0.249, 0.9659], ["H", "2i", 0.2719, 0.9623, 0.7009], ["H", "2i", 0.242, 0.0232, 0.4638], ["H", "2i", 0.3017, 0.415, 0.8927], ["H", "2i", 0.3187, 0.9561, 0.0796], ["H", "2i", 0.3464, 0.2236, 0.4859], ["H", "2i", 0.3879, 0.6121, 0.4372], ["H", "2i", 0.4442, 0.7628, 0.2201], ["H", "2i", 0.4362, 0.5461, 0.3372], ["H", "2i", 0.4936, 0.6528, 0.9057], ["H", "2i", 0.5214, 0.7549, 0.3608], ["O", "2i", 0.1417, 0.7903, 0.3477], ["O", "2i", 0.1504, 0.31, 0.3355], ["O", "2i", 0.1893, 0.4852, 0.7373], ["O", "2i", 0.233, 0.5327, 0.0555], ["N", "2i", 0.4054, 0.292, 0.2098], ["N", "2i", 0.4399, 0.7346, 0.8472]], "relaxed_in": "r²SCAN+rVV10", "starting_structure": "a measured one from the Crystallography Open Database"}, "ground_state": {"method": "r²SCAN+rVV10", "program": "dft", "energy_above_hull_meV_per_atom": 232, "magnetic_order": "none"}, "notes_on_the_results": {"notes": ["Every transition is moved up by 0.70 eV, which makes the least direct gap 2.68 eV, as in HSE06. That is also its band gap.", "The transition across r²SCAN+rVV10's least direct gap, at the zone-boundary point k = (0, 0.5, 0.5), is allowed: its Kane energy 2|p|²/m is 1.60 eV, as a mean over polarisations. Several states lie at each end, and the Kane energy is summed over those at one end.", "Some polarisation reaches 1 per μm at 2.68 eV, and at 3.40 eV all of them do, a spread of 0.72 eV. The first polarisation lies at 34° from a and the last at 8° from c, 86° apart.", "Up to 10 eV, the mean ε₂, smoothed by 0.1 eV, has 6 peaks, of which the lowest in energy and the most prominent are 2.7 at 3.2 eV, 2.7 at 5.3 eV, 2.0 at 6.2 eV and 1.0 at 8.4 eV.", "The mean index rises by 0.3002 from 656 to 486 nm, for an Abbe number of 3.2, which doesn't count, since the crystal absorbs at or near those wavelengths.", "Sunlight (AM1.5G) offers 4.2 mA/cm² above the band gap of 2.68 eV, of which a film 500 nm thick on a mirror, with no reflection at its front, absorbs 4.2. With only the radiative loss of a perfect absorber with that gap, a film's efficiency would be 9.2%.", "The remaining notes are on the crystal's structure and ground state.", "Its volume ends 9% smaller than in the measured structure from which it began. The calculation leaves out thermal and zero-point expansion.", "In our tests on crystals of molecules, so narrow a gap in r²SCAN+rVV10 was typically 25 to 40% narrower than HSE06's, which may itself be too narrow."]}, "run_times": {"this_property": ["HSE06 single point with band energies (70 atoms, 18 k-points, bands at 7 k-points): 38 s on 32 vCPUs (Intel Xeon).", "r²SCAN+rVV10 single point with independent-particle optics (70 atoms, 32 k-points, 16-point k-mesh for the optics, 261 bands, k·p interpolation between the k-points): 57 s on 16 vCPUs (Intel Xeon).", "r²SCAN+rVV10 single point with independent-particle optics (70 atoms, 32 k-points, 1 k-point for the optics, 89 empty bands): 35 s on 16 vCPUs (Intel Xeon).", "Together these used 45 vCPU-minutes."]}}